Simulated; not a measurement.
{"formula": "BaLaGaO4", "space_group": "P2_12_12_1", "property": "elastic stiffness", "method": {"name": "r²SCAN, from the stresses under strains of about 1% with the atoms relaxed, at 0 K", "program": "dft", "known_error": "In our tests of r²SCAN on semiconductors and insulators without moments, the bulk modulus was typically 6% from the measured one (167 crystals), and the shear modulus 4%, mostly too high (57)."}, "notes": ["The constants are the independent ones, in Voigt's notation, with x along a and y in the plane of a and b.", "The first three moduli are a polycrystal's, as Hill's means of Reuss's and Voigt's bounds, and they give the sound speeds and the Debye temperature. The hydrostatic bulk modulus is a single crystal's, in the limit of zero pressure. The minimum conductivity is Cahill's estimate of what vibrations alone would carry in the same solid fully disordered, at high temperature, and isn't the crystal's.", "An elastically stable crystal can still have unstable vibrations.", "The remaining notes are on the crystal's structure and ground state.", "The gap in r²SCAN is typically 20 to 30% too narrow, by our tests."], "structure": {"cell": {"a": 5.913, "b": 7.264, "c": 10.011}, "sites": [["Ba", "4a", 0.0096, 0.0812, 0.4206], ["La", "4a", 0.0146, 0.2469, 0.7997], ["Ga", "4a", 0.0143, 0.5317, 0.4158], ["O", "4a", 0.0016, 0.4007, 0.5746], ["O", "4a", 0.1474, 0.7516, 0.4633], ["O", "4a", 0.2416, 0.4421, 0.3044], ["O", "4a", 0.2456, 0.9879, 0.1808]], "relaxed_in": "r²SCAN", "starting_structure": "a measured one from the Crystallography Open Database"}, "values": {"bulk_modulus_GPa": 107, "shear_modulus_GPa": 49.1, "young_modulus_GPa": 128, "poisson_ratio": 0.3, "elastically_stable": true, "elastic_constants_GPa": {"C11": 196, "C12": 54.5, "C13": 75.5, "C22": 155, "C23": 82.4, "C33": 196, "C44": 48.8, "C55": 59.8, "C66": 32.6}, "density_g_per_cm3": 6.33, "hydrostatic_bulk_modulus_GPa": 106, "bulk_modulus_bounds_GPa": [106, 108], "shear_modulus_bounds_GPa": [47.5, 50.6], "universal_anisotropy_index": 0.34, "bulk_over_shear_modulus": 2.18, "young_moduli_along_x_y_z_GPa": [163, 118, 140], "linear_compressibilities_along_x_y_z_per_TPa": [3.11, 4.21, 2.14], "longitudinal_sound_speed_km_per_s": 5.22, "transverse_sound_speed_km_per_s": 2.78, "mean_sound_speed_km_per_s": 3.11, "debye_temperature_K": 372, "minimum_lattice_thermal_conductivity_W_per_m_K": 0.97}, "ground_state": {"method": "r²SCAN", "program": "dft", "energy_above_hull_meV_per_atom": 0, "magnetic_order": "none"}, "run_times": {"this_property": ["r²SCAN relaxation in a fixed cell for the elastic constants, 6 runs (28 atoms, 54 k-points): from 2.0 min to 3.6 min (both of those: 5 steps) on 4 vCPUs, summing to 18 min.", "r²SCAN relaxation in a fixed cell for the elastic constants (28 atoms, 54 k-points, 1 step): 17 s on 16 vCPUs (AMD EPYC).", "Together these used 75 vCPU-minutes."]}}